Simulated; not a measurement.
{"formula": "SrMg3SiN4", "space_group": "I4_1/a", "property": "point defect", "of": {"defect": "N vacancy", "site": ["N", "16f", 0.0531, 0.0767, 0.2001]}, "method": {"name": "r²SCAN supercell at one k-point, searched from several starting structures in PBEsol, corrected for its size, and set against HSE06's band edges", "program": "VASP 6.6.1, with our DFT code for the band edges and the permittivity, and pydefect 0.10.1 for the correction", "known_error": "Seven anion vacancies' levels were 0.6 eV from measured ones on average; formation energies were 0.5 eV off for Schottky and Frenkel pairs, nearly all in halides, and a like calculation of neutral oxygen vacancies was 0.8 eV off."}, "notes": ["The remaining notes are on the crystal's structure and ground state.", "The gap in r²SCAN is typically 20 to 30% too narrow, by our tests."], "caution": "Some of these results are doubtful; see the notes after them.", "values": {"host_band_gap_eV": 3.76, "stable_charges": [3, 2, 1, 0], "further_charges_may_be_stable": true, "transition_levels": [{"charges": "+3/+2", "above_valence_band_eV": 0.49, "below_conduction_band_eV": 3.27}, {"charges": "+2/+1", "above_valence_band_eV": 1.07, "below_conduction_band_eV": 2.7}, {"charges": "+1/0", "above_valence_band_eV": 3.41, "below_conduction_band_eV": 0.35}], "formation_energy_with_fermi_level_at_valence_band_top_eV": {"+3": -2.43, "+2": -1.94, "+1": -0.88, "0": 2.53, "-1": 6.51}, "formation_energy_with_fermi_level_in_mid_gap_eV": 1.01, "growth_for_these_energies": {"favours_the_defect": "most", "chemical_potentials_from_elements_at_0_K_eV": {"N": -2.3}, "in_equilibrium_with": ["solid Mg₃N₂ from the Materials Project", "solid SrMgSi (structure by analogy)"]}, "opposite_growth": {"chemical_potentials_from_elements_at_0_K_eV": {"N": -1.03}, "in_equilibrium_with": ["N₂ gas at 1000 K and 1 bar"], "adds_to_formation_energy_eV": 1.27}, "unpaired_electrons": {"+3": 0, "+2": 1, "+1": 0, "0": 1}, "capture_of_a_carrier": {"charge_before": 2, "captures": "electron", "zero_phonon_line_eV": 2.7, "relaxation_energy_eV": 0.91, "mean_phonon_energy_meV": 57, "huang_rhys_factor": 16.0, "classical_barrier_to_nonradiative_capture_eV": 0.87, "emission_peak_if_radiative_eV": 1.78, "emission_width_at_300_K_eV": 0.6}}, "structure": {"origin_choice": 2, "cell": {"a": 11.519, "c": 13.543}, "sites": [["Sr", "16f", 0.2393, 0.0113, 0.3248], ["Mg", "16f", 0.0032, 0.3898, 0.8204], ["Mg", "16f", 0.0213, 0.4104, 0.5604], ["Mg", "16f", 0.0264, 0.4044, 0.0621], ["Si", "16f", 0.0358, 0.427, 0.3064], ["N", "16f", 0.0436, 0.096, 0.4171], ["N", "16f", 0.0531, 0.0767, 0.2001], ["N", "16f", 0.0804, 0.0749, 0.6856], ["N", "16f", 0.0934, 0.086, 0.9485]], "relaxed_in": "r²SCAN", "starting_structure": "a measured one from the Crystallography Open Database"}, "ground_state": {"method": "r²SCAN", "program": "our DFT code", "energy_above_hull_meV_per_atom": 0, "magnetic_order": "none"}, "notes_on_the_results": {"notes": ["Charges from +3 to −1 were calculated, in a supercell of 72 atoms whose images lie 10.6 Å apart. There, at one mean-value k-point, away from Γ, VASP relaxed 13 defect structures with PBEsol, and then, with r²SCAN, the best at each charge that the defect held. A relaxation stops, often at its first step in the second functional, once it is predicted to gain under 4 meV more in the first or 8 meV in the second, and that gain is counted. One that runs out of steps may have up to 50 meV left. The size correction (after Kumagai and Oba) uses a static permittivity of 16.7 to 17.1 by axis. Of three sites it is on the one that is lowest at a charge of +3, by 0.00 and 0.01 eV in PBEsol. Its other charges were started only there, and on another site its levels may differ. Of the four sites that N has, only three were calculated.", "Aligned by the mean electrostatic potential, HSE06's valence-band top lies 0.59 eV below r²SCAN's, and its conduction-band bottom level with r²SCAN's, whose gap is 3.17 eV with the supercell's settings. Unless it is said below, a deep level stays put while those edges move, so its depth changes by that edge's shift.", "No negative state was found to be stable in the gap (though the crossing (0/−1) lies only 0.22 eV inside the conduction band).", "At a charge of +3, its nearest Si (at first 1.77 Å away) moves about 0.4 Å outwards, and its 2 nearest Mg (at first 2.06 to 2.09 Å away) move about 0.25 Å outwards. At a charge of +2, with one unpaired electron and 45% of the atoms' spin on three N and one Si, its nearest Si (at first 1.77 Å away) moves about 0.25 Å outwards, and its 2 nearest Mg (at first 2.06 to 2.09 Å away) move about 0.15 Å outwards. At a charge of +1, its nearest Si (at first 1.77 Å away) moves about 0.05 Å outwards, and its 2 nearest Mg (at first 2.06 to 2.09 Å away) move by under 0.05 Å on average. At a charge of 0, with one unpaired electron and 51% of the atoms' spin on one Sr, one Si and one N, its nearest Si (at first 1.77 Å away) moves about 0.05 Å outwards, and its 2 nearest Mg (at first 2.06 to 2.09 Å away) move about 0.05 Å inwards.", "At a charge of +2 the defect can capture an electron from the conduction-band bottom, which frees 2.70 eV. The atoms then move, by 2.2 amu^½ Å in mass-weighted distance, and give 0.91 eV to phonons, so the emission peaks at 1.78 eV. Of that relaxation, 0.34 eV is the correction for the cell's size, mostly for the ions' polarisation beyond it. The motion and its forces are only those within the cell. By the forces that set off that motion, the phonons' mean energy is 57 meV, and so the Huang–Rhys factor is 16. That makes the band 0.54 eV wide at half its height in the cold, and 0.60 eV at 300 K. The two states' parabolas cross 0.87 eV up, which is the classical barrier to capture without light. Any error in HSE06's gap passes into these energies. Stiff modes rule the phonons' mean energy, so the Huang–Rhys factor is a lower bound. In our tests in GaN, this method's emission peaks were 0.15 to 0.9 eV too low.", "A separate search, for the crystal's doping limits, found this defect lower, with a formation energy at the valence-band top of 5.54 eV at a charge of −1 and 9.59 eV at −2, though perhaps on another site. So a stable charge or a level may be missing or wrong here.", "N₂ is taken as no richer than at 1000 K and 1 bar, and all else is at 0 K. With the Fermi level less than 0.97 eV above the valence-band top its energy is below zero, so it would form until it had pushed the Fermi level back.", "The level (+3/+2) lies inside r²SCAN's own valence band, and would leave the gap if it moved with that edge to HSE06's. HSE06 often makes so wide a gap too narrow, by a few tenths of an eV or, in the widest, by over 2 eV, so levels may lie further from one edge or both than is given, and one just inside the true gap may be missed. The edges' error also passes into the formation energies of charged states, and of those with a shallow or localised carrier."]}, "run_times": {"this_property": ["Our DFT code, r²SCAN single point (72 atoms, 16 k-points): 28 s on 4 vCPUs (Intel Xeon 6975P-C).", "Our DFT code, HSE06 single point with band energies (72 atoms, 2×2×2 k-mesh, bands at 2 k-points): 3.5 min on 32 vCPUs (AMD EPYC).", "Our DFT code, r²SCAN single point with band energies (72 atoms, 3×3×3 k-mesh, bands at 4 k-points): 13 s on 16 vCPUs (AMD EPYC).", "Our DFT code, r²SCAN DFPT Γ-point phonons, permittivity and Born charges with their ground state (72 atoms, 16 k-points, further k-points of its own for the field's response): 5.7 min on 16 vCPUs (AMD EPYC).", "pydefect, finite-size charge corrections, 16 runs: 2 to 3 s each on 4 vCPUs (AMD EPYC), summing to 38 s.", "Its runs, timed or not, include those on the perfect crystal, and any on an element, but not those behind its hull of competing phases."]}}